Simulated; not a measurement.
{"material": "amorphous Sb₂₈Ga₁₀Te₆₂", "family": "selector and phase-change alloys", "design": {"base": "Te", "second": "Sb", "second_percent": 28, "third": "Ga", "third_percent": 10, "fourth": null, "fourth_percent": 0}, "nominal_atomic_percent": {"Ga": 10.0, "Sb": 28.0, "Te": 62.0}, "method": "One cell of this glass, which learned potentials quenched from the melt and DFT then relaxed. One cell's values scatter about the glass's. The melts were cooled under a load, which was chosen to bring six trial glasses near their measured densities. So fast a quench leaves more disorder than a real glass has, and the composition may really crystallise or unmix. VASP then calculated the cells in r²SCAN+rVV10 at one k-point, without spin. A cell counts as relaxed if no force is over 0.15 eV/Å. A learned potential proposes how the ions follow a strain or a field, and directions in which it slides are pinned. That can leave one cell's modulus a fifth too high. The moduli are Voigt's averages, an upper bound. Neighbours are counted within 0.4 Å of the sum of their covalent radii but not across four-membered rings, and their means are over the atoms. The mean bond length averages each kind of bond's median. The formation energy is from the elements' crystals and molecules, whose runs had their own cutoff and k-meshes, with no correction. The electrons' responses are plain r²SCAN's. The spectrum is of independent electrons on a finer mesh, with the empty bands raised by HSE06's shift. Tauc's line is fitted where α is 100,000 to 400,000 per cm. The index is at 1550 nm, from that spectrum alone. The index leaves out the defects' absorption, below the Tauc gap or under 0.25 eV in r²SCAN. A nearly gapless cell's index can be a fifth from the others'.", "check_against_measurements": {"summary": "Against measurements on chalcogenide films and glasses, this method's mean error, and its root-mean-square error in a change, were: density 3% low and 4% (32 cases, and 1 with no value); Young's modulus 14% low and 20% (32 cases); index 7% high and 11% (18 cases); dielectric constant κ 4% high and 24% (8 cases, and 2 with no value); Tauc gap 22% low and 29% (27 cases). Over amorphous materials of all sorts, they were 1% high and 2% for 50 bond lengths, and 1% high and 13% for 53 coordination numbers. Between like materials the Tauc gap did no better than predicting no change. There were too few cases to judge dielectric constant κ. No formation energy or thermal conductivity was compared.", "properties": {"density": {"bar": "met", "least_change_taken_as_resolved": "10%"}, "Young's modulus": {"bar": "missed, with an error in a change of 20%, against a bar of 13% and 44% for predicting no change", "least_change_taken_as_resolved": "22%"}, "refractive index": {"bar": "missed, with an error in a change of 11%, against a bar of 3.5% and 22% for predicting no change", "least_change_taken_as_resolved": "13%"}, "mean bond length": {"bar": "missed, with an error in a change of 2.7% among films, against a bar of 2% and 22% for predicting no change", "least_change_taken_as_resolved": "4%"}, "mean coordination number": {"bar": "missed, with an error in a change of 13% (15% among films), against a bar of 10% and 69% for predicting no change", "least_change_taken_as_resolved": "17%"}}, "failed": {"Tauc gap, between like materials": "an error in a change of 29%, against a bar of 9% and 24% for predicting no change"}}, "atoms_in_the_cell": {"Ga": 10, "Sb": 28, "Te": 62}, "density_g_per_cm3": 5.717, "youngs_modulus_gpa": 19.437, "mean_coordination": 2.68, "mean_bond_length_angstrom": 2.818, "formation_energy_ev_per_atom": -0.065, "bulk_modulus_gpa": 16.733, "shear_modulus_gpa": 7.439, "failures": [], "structure_from_the_learned_potential": {"cubic_cell_side_angstrom": 14.999, "positions_angstrom": {"Ga": [[12.484, 4.743, 1.49], [11.586, 7.014, 9.18], [13.703, 8.618, 2.562], [11.16, 10.926, 14.995], [4.603, 3.469, 9.946], [6.144, 6.972, 2.038], [6.616, 11.118, 12.198], [0.258, 3.875, 14.197], [8.938, 10.13, 9.264], [6.561, 3.514, 7.426]], "Sb": [[10.095, 12.943, 11.285], [8.41, 10.993, 3.472], [11.378, 12.49, 6.028], [2.801, 8.37, 2.65], [4.016, 4.563, 4.621], [10.967, 6.963, 4.377], [1.158, 13.815, 9.334], [1.63, 12.044, 11.669], [0.489, 11.46, 7.844], [8.146, 14.945, 14.396], [0.093, 14.958, 0.73], [14.803, 10.415, 14.578], [3.196, 9.356, 12.889], [13.401, 4.043, 6.984], [4.072, 11.678, 4.788], [6.64, 3.144, 1.353], [7.813, 14.725, 3.665], [9.4, 2.61, 5.16], [12.337, 4.386, 11.943], [1.679, 1.16, 11.966], [1.947, 7.719, 5.358], [9.097, 5.967, 14.507], [4.71, 7.039, 6.034], [5.958, 7.575, 10.085], [13.899, 0.729, 4.691], [3.871, 14.649, 2.432], [12.811, 11.01, 11.001], [5.201, 0.153, 6.62]], "Te": [[1.776, 1.641, 2.267], [9.196, 9.627, 1.131], [8.672, 9.578, 11.856], [10.429, 12.992, 3.339], [3.438, 13.408, 13.611], [10.913, 0.608, 10.902], [3.941, 3.024, 7.437], [14.247, 12.916, 12.959], [14.362, 5.988, 12.966], [0.6, 7.725, 0.97], [13.971, 5.97, 8.967], [5.047, 11.003, 14.433], [9.819, 6.262, 7.369], [0.717, 3.095, 10.093], [2.763, 3.203, 13.627], [10.386, 6.302, 11.388], [0.005, 4.269, 1.739], [7.791, 1.202, 7.582], [2.652, 14.1, 5.043], [11.749, 4.026, 3.966], [3.372, 7.024, 9.015], [11.698, 7.259, 1.497], [2.084, 12.101, 1.261], [6.959, 4.649, 9.785], [12.708, 0.545, 2.146], [8.424, 5.668, 2.266], [4.287, 13.808, 9.176], [1.36, 10.684, 3.595], [6.977, 4.285, 13.709], [11.53, 0.523, 6.247], [5.454, 1.056, 14.741], [10.986, 13.394, 14.263], [9.11, 1.717, 1.797], [5.5, 1.552, 3.876], [1.243, 5.047, 5.11], [7.329, 13.616, 11.84], [14.0, 1.617, 8.393], [11.02, 3.696, 14.519], [12.382, 9.136, 13.439], [4.522, 6.88, 13.358], [7.229, 8.737, 7.839], [4.614, 1.031, 11.01], [14.05, 1.611, 13.542], [13.168, 11.16, 1.804], [10.055, 9.699, 5.453], [6.657, 12.724, 5.841], [4.041, 5.411, 1.839], [13.557, 7.994, 5.085], [13.18, 13.182, 9.063], [5.921, 8.683, 3.991], [10.619, 3.63, 7.738], [14.221, 12.955, 5.146], [7.359, 4.755, 5.273], [6.878, 13.04, 1.6], [0.227, 9.617, 10.194], [4.615, 10.303, 10.625], [2.931, 5.136, 11.157], [8.797, 1.921, 12.16], [6.555, 8.273, 14.753], [11.521, 9.573, 8.719], [8.999, 12.629, 8.551], [3.462, 10.776, 7.369]]}}, "structure_relaxed_by_dft": {"cubic_cell_side_angstrom": 15.169, "positions_angstrom": {"Ga": [[12.293, 5.139, 1.59], [11.701, 6.98, 9.301], [13.564, 8.813, 2.539], [11.399, 11.358, 15.085], [4.735, 3.491, 10.14], [6.112, 6.938, 2.074], [6.777, 11.111, 12.316], [0.275, 4.054, 14.362], [9.105, 10.108, 9.351], [6.663, 3.471, 7.507]], "Sb": [[10.252, 12.995, 11.173], [8.508, 11.299, 3.188], [11.615, 12.803, 5.783], [2.774, 8.433, 2.745], [3.961, 4.618, 4.729], [10.887, 7.226, 4.521], [1.425, 13.924, 9.457], [1.927, 12.053, 11.673], [0.786, 11.57, 7.821], [8.876, 15.042, 14.5], [15.069, 0.119, 0.891], [14.999, 10.635, 14.79], [3.362, 9.208, 12.726], [13.585, 3.868, 7.146], [4.043, 11.893, 4.849], [6.625, 3.059, 1.539], [7.771, 14.952, 3.88], [9.598, 2.82, 5.187], [12.41, 4.399, 12.217], [1.619, 1.265, 12.2], [1.883, 7.83, 5.487], [8.927, 5.822, 14.571], [4.663, 7.158, 6.054], [6.272, 7.519, 10.157], [14.003, 0.952, 4.895], [3.537, 14.934, 2.746], [13.218, 10.958, 10.824], [5.23, 0.168, 6.886]], "Te": [[1.55, 1.816, 2.469], [9.063, 10.443, 0.554], [8.791, 9.518, 11.93], [10.532, 13.331, 3.162], [3.716, 13.31, 13.624], [11.18, 0.461, 10.751], [4.035, 3.015, 7.643], [14.724, 12.884, 12.985], [14.544, 6.034, 12.958], [0.398, 7.654, 1.125], [14.125, 6.136, 8.692], [5.077, 10.863, 14.444], [9.811, 6.236, 7.614], [0.776, 3.127, 10.232], [2.783, 3.247, 13.899], [10.704, 6.526, 11.692], [14.973, 4.865, 1.724], [7.893, 1.138, 7.567], [2.526, 14.23, 5.439], [11.933, 4.248, 4.074], [3.599, 7.012, 9.127], [11.412, 7.647, 1.568], [2.122, 12.309, 1.294], [7.155, 4.573, 9.895], [12.756, 0.809, 2.348], [8.392, 5.585, 2.206], [4.518, 14.161, 9.6], [1.297, 10.791, 3.508], [6.981, 3.889, 13.918], [11.6, 0.464, 6.39], [5.54, 0.602, 0.219], [11.478, 13.899, 14.315], [9.11, 1.742, 2.055], [5.471, 1.516, 4.133], [1.225, 5.089, 5.273], [7.61, 13.634, 12.17], [14.203, 1.522, 8.711], [11.118, 3.776, 14.815], [12.591, 9.43, 13.705], [4.744, 6.783, 13.355], [7.505, 8.649, 7.828], [4.679, 1.123, 11.412], [14.178, 1.779, 13.835], [13.294, 11.417, 1.815], [9.792, 9.904, 5.234], [6.557, 12.869, 5.97], [3.971, 5.416, 1.945], [13.517, 8.229, 5.056], [13.488, 13.172, 9.039], [5.789, 8.756, 3.926], [10.814, 3.619, 7.911], [14.404, 13.319, 5.117], [7.441, 4.811, 5.377], [6.553, 13.572, 1.662], [0.508, 9.624, 9.945], [4.883, 10.33, 10.582], [3.014, 5.202, 11.273], [9.259, 1.757, 12.302], [6.643, 8.151, 14.974], [11.65, 9.55, 8.71], [8.978, 12.627, 8.678], [3.512, 10.539, 7.245]]}}, "run_times": ["melt and quench on a learned NEP in LAMMPS, and an anneal on PET-MAD-S 1.6, 6 runs (100 atoms): 923 to 1,174 s each on 4 vCPUs (AMD EPYC).", "r²SCAN+rVV10 relaxation in VASP, 6 runs (100 atoms): 944 to 1,597 s each on 16 vCPUs (AMD EPYC, Intel Xeon).", "r²SCAN response to a field in VASP, with no result, 2 runs: 96 to 113 s each on 16 vCPUs (AMD EPYC).", "r²SCAN+rVV10 elastic constants in VASP, 6 runs (100 atoms): 1,356 to 1,793 s each on 16 vCPUs (AMD EPYC).", "HSE06 levels in VASP, 4 runs (100 atoms): 209 to 273 s each on 16 vCPUs (AMD EPYC, Intel Xeon).", "r²SCAN optical spectrum in VASP, 4 runs (100 atoms): 474 to 1,107 s each on 16 vCPUs (AMD EPYC, Intel Xeon).", "r²SCAN response to a field in VASP, 2 runs (100 atoms): 1,588 to 4,926 s each on 16 vCPUs (AMD EPYC, Intel Xeon).", "r²SCAN+rVV10 force constants in VASP, 2 runs (100 atoms): 636 to 738 s each on 16 vCPUs (AMD EPYC)."]}